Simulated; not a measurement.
{"formula": "HfTi2S6", "space_group": "P-31m", "property": "band gap", "method": {"name": "HSE06, without phonons or spin–orbit coupling, but for the values that name the coupling", "program": "dft", "known_error": "In our tests on 150 semiconductors to which it gave 1 to 4 eV, HSE06 missed the measured gap by 0.3 eV on average, and was up to about 1 eV too narrow in ionic ones."}, "notes": ["The change that spin–orbit coupling makes to the gap is from HSE06 made self-consistent with it.", "In our tests on 16 gaps under 4 eV, HSE06 with the coupling was 0.2 eV narrower than measured on average, and it can be 1 eV narrower in an ionic crystal."], "structure": {"cell": {"a": 6.043, "c": 5.788}, "sites": [["Hf", "1a", 0, 0, 0], ["Ti", "2c", "1/3", "2/3", 0], ["S", "6k", 0.3446, 0, 0.2445]], "relaxed_in": "r²SCAN+rVV10", "starting_structure": "a calculated one from the Alexandria database"}, "values": {"band_gap_eV": 1.05, "gap_type": "indirect", "valence_top_at": "Γ", "conduction_bottom_at": "L", "least_direct_gap_eV": 1.6, "least_direct_gap_at": "Γ", "band_gap_with_spin_orbit_eV": 0.99, "least_direct_gap_with_spin_orbit_eV": 1.54}, "ground_state": {"method": "r²SCAN+rVV10", "program": "dft", "energy_above_hull_meV_per_atom": 14, "band_gap_eV": 0.52, "band_gap_with_spin_orbit_eV": 0.48, "magnetic_order": "none"}, "run_times": {"this_property": ["HSE06 single point with band energies, 3 runs (9 atoms): from 10 s (3×3×3 k-mesh, bands at 1 k-point) to 32 s (96 k-points, bands at 2 k-points) on 16 vCPUs, summing to 62 s.", "HSE06+SOC single point with band energies (9 atoms, 3×3×3 k-mesh, bands at 1 k-point): 67 s on 16 vCPUs (AMD EPYC).", "Together these used 34 vCPU-minutes."]}}